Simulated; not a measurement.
{"formula": "NaNbSeS", "space_group": "P6_3mc", "property": "relaxed structure and formation energy", "method": {"name": "r²SCAN", "program": "dft", "known_error": "On compounds other than oxides and halides in our tests, it missed measured formation enthalpies by 0.06 eV per atom and volumes by 1.6% on average. Its competing phases and elements may have used any of our builds. Put on one zero, their energies agreed within 0.13 meV per atom in nine of ten, but about one magnetic run in fifty ended in another state."}, "notes": ["A learned potential took the relaxation's first steps, and DFT finished it. No distortion of lower symmetry was looked for, except any that an order of spins or orbitals brings, so the crystal may be unstable against one.", "The hull is built from a list of measured and predicted phases of these elements, in the same method. Most of those were relaxed by a learned potential and then loosely by DFT, which in a few left the potential's cell as it was.", "In our tests the cohesive energies of 22 transition metals missed by 0.4 eV per atom on average, and a compound carries its elements' errors in proportion.", "The formation energy is relative to bcc Na, bcc Nb, trigonal Se and orthorhombic S₈.", "Our list of phases has no other structure of this formula, so none was compared."], "values": {"formation_energy_eV_per_atom": -1.307, "energy_above_hull_meV_per_atom": 7, "cohesive_energy_eV_per_atom": 4.55, "band_gap_eV": 0.73, "gap_is_direct": false, "least_direct_gap_eV": 1.42, "density_g_per_cm3": 4.93, "volume_Å3_per_atom": 19.12, "magnetic_order": "none", "dimensions_of_bonding": 3, "is_polar": true, "nearest_neighbours_Å": {"Nb–S": 2.53, "Nb–Se": 2.62, "Na–S": 2.8}, "neighbours": {"Na": "3 S at 2.80 Å and 3 Se at 2.93 Å", "Nb": "3 S at 2.53 Å, 3 Se at 2.62 Å, 1 Na at 3.47 Å and 6 Nb at 3.49 Å [NbS₃Se₃ trigonal prism]", "Se": "3 Nb at 2.62 Å and 3 Na at 2.93 Å", "S": "3 Nb at 2.53 Å and 3 Na at 2.80 Å"}, "shortest_distances_of_other_pairs_Å": {"Na–Na": 3.49}, "lowest_mixture_of_other_formulas": [{"formula": "NaNbS2", "space_group": "P6_3/mmc", "share_of_atoms": 0.5, "formation_energy_eV_per_atom": -1.433, "structure_is_from": "the Materials Project"}, {"formula": "NaNbSe2", "space_group": "P6_3/mmc", "share_of_atoms": 0.5, "formation_energy_eV_per_atom": -1.195, "structure_is_from": "the Materials Project"}], "energy_above_that_mixture_meV_per_atom": 7}, "structure": {"cell": {"a": 3.488, "c": 14.518}, "sites": [["Na", "2a", 0, 0, 0], ["Nb", "2a", 0, 0, 0.2387], ["Se", "2b", "1/3", "2/3", 0.3537], ["S", "2b", "1/3", "2/3", 0.1336]], "relaxed_in": "r²SCAN", "before_relaxation": {"source": "a calculated one from the Open Quantum Materials Database", "space_group": "P6_3mc", "cell": {"a": 3.493, "c": 14.618}, "sites": [["Na", "2a", 0, 0, 0], ["Nb", "2a", 0, 0, 0.2384], ["Se", "2b", "1/3", "2/3", 0.3536], ["S", "2b", "1/3", "2/3", 0.1335]]}}, "notes_on_the_results": {"notes": ["Through its 3 Se and 3 S, Na shares faces with 2 Nb, edges with 6 Na, and corners with 12 Nb. Through its 3 Se and 3 S, Nb shares faces with 2 Na, edges with 6 Nb, and corners with 12 Na.", "No moments survive from a start with parallel spins.", "The band gap is indirect, from Γ to a point near k = (0.15, 0.15, 0). The least direct gap lies at H. Here k is in the reciprocal axes of the conventional cell.", "At its size, the gap in r²SCAN is typically 20 to 40% too narrow, by our tests, and can be under half the real one."]}, "run_times": {"relaxation_and_ground_state": ["The learned potential PET-MAD, first guess at the structure, which DFT may not use (8 atoms): 17 s on 4 vCPUs (AMD EPYC).", "r²SCAN single point, 3 runs (8 atoms): from 9 s (98 k-points, spin-polarised) to 13 s (432 k-points) on 4 vCPUs (AMD EPYC), summing to 31 s.", "r²SCAN relaxation (8 atoms, 128 k-points, 5 steps): 7 s on 4 vCPUs (AMD EPYC).", "r²SCAN single point with band energies, 3 runs (8 atoms, 243 k-points): from 6 s (bands at 8 k-points) to 15 s (bands at 91 k-points) on 4 vCPUs (AMD EPYC), summing to 29 s.", "Together these used 5.6 vCPU-minutes."]}}